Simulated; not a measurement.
{"formula": "GaAlO3", "space_group": "C2/m", "property": "point defect", "of": {"defect": "Al vacancy"}, "method": {"name": "HSE06 supercell at one k-point, with the atoms relaxed from where r²SCAN left them after a search in PBEsol, and corrected for its size, with r²SCAN's changes of energy in a larger supercell of 190 atoms", "program": "VASP 6.6.1, with our DFT code for the band gap and the permittivities, and pydefect 0.10.1 for the correction", "known_error": "This sort of defect wasn't checked systematically, but donors' levels deeper than 0.1 eV were 0.3 eV from measured ones on average, and anion vacancies' 0.5 eV; it binds localised holes less deeply than our study in r²SCAN, by up to 2 eV in the widest gaps; those tests had no larger supercell and no relaxation in the hybrid."}, "notes": ["Charges from +3 to −3 were calculated, in a supercell of 100 atoms whose images lie 10.3 Å apart. There, at one mean-value k-point, away from Γ, VASP relaxed 55 defect structures with PBEsol, and then, with r²SCAN, the best at each charge that the defect held. A relaxation stops, often at its first step in the second functional, once it is predicted to gain under 4 meV more in the first or 8 meV in the second, and that gain is counted. One that runs out of steps may have up to 50 meV left. The size correction (after Kumagai and Oba) uses a static permittivity of 8.4 to 11.1 by axis.", "At a charge of −1 or above, the vacancy's holes can bond the anions around it in many ways. So further starting structures brought those anions together, or moved one towards the empty site. The most promising new structures, if any, were also relaxed in r²SCAN, and count where it finds them clearly lower. A still lower one isn't ruled out.", "Each charge's spin was chosen at a k-point that splits degenerate levels, and in PBEsol unless another came close there, so a higher one may be the true one. Only the nearest neighbours are listed, so longer bonds may be left out.", "The remaining notes are on the crystal's structure and ground state.", "The gap in r²SCAN is typically 20 to 30% too narrow, by our tests."], "caution": "Some of these results are doubtful; see the notes after them.", "values": {"host_band_gap_eV": 5.19, "stable_charges": [2, 1, -1, -2, -3], "further_charges_may_be_stable": true, "transition_levels": [{"charges": "+2/+1", "above_valence_band_eV": 0.35, "below_conduction_band_eV": 4.83}, {"charges": "+1/-1", "above_valence_band_eV": 1.45, "below_conduction_band_eV": 3.73}, {"charges": "-1/-2", "above_valence_band_eV": 1.83, "below_conduction_band_eV": 3.36}, {"charges": "-2/-3", "above_valence_band_eV": 2.16, "below_conduction_band_eV": 3.03}], "capture_of_a_carrier": {"charge_before": -2, "captures": "electron", "zero_phonon_line_eV": 3.03, "relaxation_energy_eV": 1.37, "mean_phonon_energy_meV": 66, "huang_rhys_factor": 20.8, "classical_barrier_to_nonradiative_capture_eV": 0.5, "emission_peak_if_radiative_eV": 1.66, "emission_width_at_300_K_eV": 0.76}}, "structure": {"cell": {"a": 12.003, "b": 2.954, "c": 5.724, "beta": 104.26}, "sites": [["Ga", "4i", 0.0915, 0, 0.2969], ["Al", "4i", 0.3399, 0, 0.1816], ["O", "4i", 0.1651, 0, 0.6174], ["O", "4i", 0.1751, 0, 0.0611], ["O", "4i", 0.4988, 0, 0.2409]], "relaxed_in": "r²SCAN", "starting_structure": "an ordered model of a disordered alloy, made by putting other elements into a structure from the Materials Project or the Crystallography Open Database and relaxing it with the learned potential PET-OMat"}, "ground_state": {"method": "r²SCAN", "program": "our DFT code", "energy_above_hull_meV_per_atom": 2, "magnetic_order": "none"}, "notes_on_the_results": {"notes": ["VASP then relaxed the perfect cell and eight of the defect's structures in HSE06, on the same lattice. The perfect cell's atoms moved by up to 0.01 Å, which gained 0.04 eV, and the defect's structures were given the same moves beforehand. The valence-band top is the perfect cell's highest level, moved by r²SCAN's step from its k-point to the true top. The gap of 5.19 eV is HSE06's by our DFT code on r²SCAN's structure, plus the 0.05 eV by which relaxing widened it at the cell's k-point.", "With r²SCAN, VASP also relaxed the states that are stable or nearly so in a larger supercell, of 190 atoms whose images lie 13.1 Å apart, and corrected them likewise. That changed their energies by −0.02 eV at +1, −0.06 eV at −2 and −0.09 eV at −3. HSE06 wasn't run in that cell, and its energies at those charges are given the same changes.", "As the Fermi level rises through the gap, the defect's charge goes from +2 to +1, then −1, then −2, then −3. (+2/+1) lies 0.35 eV above the valence-band top and 4.83 eV below the conduction-band bottom. (+1/−1) lies 1.45 eV above the valence-band top and 3.73 eV below the conduction-band bottom. It takes more than one electron at once (negative U), and there the charge 0 lies 0.18 eV higher. (−1/−2) lies 1.83 eV above the valence-band top and 3.36 eV below the conduction-band bottom. (−2/−3) lies 2.16 eV above the valence-band top and 3.03 eV below the conduction-band bottom.", "Counting from the valence-band top, the study from r²SCAN's energies, in HSE06's gap of 5.14 eV on r²SCAN's structure, has (+1/−2) unsettled at 1.28 eV; (−2/−3) at 2.76 eV. That study's energy at a charge of −2 isn't plain r²SCAN's, whose self-interaction tends to spread a carrier. The trapped hole's energy is taken from its orbital, as calculated in the same structure without that carrier. Not all of that study's levels are settled.", "At a charge of −3, its 6 nearest O (at first 1.86 to 2.01 Å away) move by 0.1 to 0.4 Å outwards. At a charge of −2, with one unpaired electron and 82% of the atoms' spin on one O, its 6 nearest O (at first 1.86 to 2.01 Å away) move by up to 0.4 Å outwards. At a charge of −1, with two unpaired electrons and 83% of the atoms' spin on two O, its 6 nearest O (at first 1.86 to 2.01 Å away) move by up to 0.3 Å outwards. At a charge of +1, one O atom nearby moves 1.8 Å, into the empty site, and then has 2 O at 1.39 to 1.46 Å. At a charge of +2, with one unpaired electron and 81% of the atoms' spin on one O, one O atom nearby moves 1.8 Å, into the empty site, and then has 2 O at 1.40 to 1.46 Å.", "At a charge of −2 the run of a structure that isn't among the stable ones in r²SCAN didn't finish soundly, and is left out.", "The defect's own relaxation in HSE06 gained 0.62 eV at +3, 0.26 eV at +2, 0.07 eV at +1, 0.29 eV at 0, 0.30 eV at −1, 0.02 eV at −2 and 0.06 eV at −3. With self-interaction taken out, the study in r²SCAN traps a hole 2.76 eV from the valence-band top, at a charge of −2. Methods can differ by half an eV or more on such a carrier, even on one structure.", "At a charge of −2 the defect can capture an electron from the conduction-band bottom, which frees 3.03 eV. The atoms then move, by 2.6 amu^½ Å in mass-weighted distance, and give 1.37 eV to phonons, so the emission peaks at 1.66 eV. Of that relaxation, 0.42 eV is the correction for the cell's size, mostly for the ions' polarisation beyond it. The motion and its forces are only those within the cell. By the forces that set off that motion, the phonons' mean energy is 66 meV, and so the Huang–Rhys factor is 21. That makes the band 0.71 eV wide at half its height in the cold, and 0.76 eV at 300 K. The two states' parabolas cross 0.50 eV up, which is the classical barrier to capture without light. Any error in HSE06's gap passes into these energies. Stiff modes rule the phonons' mean energy, so the Huang–Rhys factor is a lower bound. In our one test, HSE06 put the emission of C in GaN 0.6 eV too low.", "The study in r²SCAN has these doubts, which the hybrid hasn't tested. With the Fermi level at the valence-band top, Ga on Al's site and a distant vacancy of Ga together cost 2.4 eV less, so there this vacancy may turn into such a pair.", "HSE06 often makes so wide a gap too narrow, by a few tenths of an eV or, in the widest, by over 2 eV, so levels may lie further from one edge or both than is given, and one just inside the true gap may be missed."]}, "run_times": {"this_property": ["Our DFT code, r²SCAN single point (10 atoms, 96 k-points): 6 s on 4 vCPUs (AMD EPYC).", "Our DFT code, HSE06 single point with band energies (10 atoms, 80 k-points, bands at 3 k-points): 32 s on 16 vCPUs (AMD EPYC).", "Our DFT code, r²SCAN single point with band energies (10 atoms, 200 k-points, bands at 4 k-points): 9 s on 4 vCPUs (AMD EPYC).", "Our DFT code, r²SCAN DFPT Γ-point phonons, permittivity and Born charges with their ground state (10 atoms, 96 k-points, further k-points of its own for the field's response): 14 s on 16 vCPUs (AMD EPYC).", "pydefect, finite-size charge corrections, 79 runs: 1 to 3 s each on 4 vCPUs, summing to 3.1 min.", "Its runs, timed or not, include those on the perfect crystal, and the semilocal search for the defect's structures."]}}